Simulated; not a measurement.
{"formula": "LaNiBN", "space_group": "P4/nmm", "property": "orbital make-up of the electronic states", "method": {"name": "r²SCAN, with Löwdin's projections of the states", "program": "our DFT code", "known_error": "In our tests on 61 crystals, our DFT code and VASP agreed within 0.05 eV on a centre and 1 point on a share nine times in ten, but another choice of orbitals often changes a share by 10 to 60% of itself, and typically moves a centre by 0.1 eV, or by 0.3 for an early metal's d and 0.7 for a metal's p."}, "notes": ["Our DFT code projects the states on free atoms' orbitals, made orthogonal by Löwdin's method, and our own script averages over energy, so counts and shares are approximate.", "A shell's centre is the mean energy of the middle 80% of its filled states, over all its element's atoms, and its marks are the means around their 10% and 90% points. Its count includes its share of the bonds, so a formally empty shell has one too.", "What a shell has below the lowest energy that is counted, as in the 2s bands of N, O and F, is left out, so its count can be short.", "Energies are from the Fermi level, and states are counted down to −12 eV. A shell may have gaps between its marks, so its centre is a mean and needn't be a level. Weight in a distant band can pull a mark far out, and the centre too.", "Densities of states are of both spins, and are converged to about 5%, except beside narrow peaks and in dips. Those at the Fermi level are averaged over about 0.1 eV, so beside a steep edge they take in its tail.", "The rest of the states lies in shells that aren't named, such as most elements' outer s, or in no orbital, as between the atoms. Most metals' empty p shells aren't projected on, so their neighbours' counts and shares take in part of that weight.", "The d shell of La is wide enough to take in part of the neighbours' states, so its weight in the filled states and at the Fermi level can be too high.", "The f shell of La is empty in the free atom, so its count is mixed in from other states, and its weight in the filled states and at the Fermi level depends much on the projection."], "values": {"filled_shells": {"La 5d": {"electrons_per_atom": 1.8, "centre_eV": -3.42, "lower_mark_eV": -6.9, "upper_mark_eV": -0.4}, "La 4f": {"electrons_per_atom": 0.2, "centre_eV": -2.9, "lower_mark_eV": -6.1, "upper_mark_eV": -0.4}, "Ni 3d": {"electrons_per_atom": 8.8, "centre_eV": -2.5, "lower_mark_eV": -4.3, "upper_mark_eV": -1.6}, "B 2p": {"electrons_per_atom": 2.2, "centre_eV": -4.59, "lower_mark_eV": -6.6, "upper_mark_eV": -1.5}, "N 2p": {"electrons_per_atom": 3.9, "centre_eV": -4.32, "lower_mark_eV": -6.6, "upper_mark_eV": -2.2}}, "states_at_the_fermi_level_per_eV_per_atom": 0.44, "mean_states_per_eV_per_atom_in_ranges_from_the_fermi_level": {"−1.5 to 0 eV": 0.24, "−0.3 to 0 eV": 0.36, "0 to 0.3 eV": 0.5, "0 to 1.5 eV": 0.45}, "shares_at_the_fermi_level_percent": {"Ni 3d": 34, "La 5d": 27, "B 2p": 15, "N 2p": 7, "La 4f": 6, "the rest": 12}, "states_at_the_fermi_level_per_eV_per_atom_of_its_element": {"La 5d": 0.47, "La 4f": 0.097, "Ni 3d": 0.59, "B 2p": 0.26, "N 2p": 0.12}}, "structure": {"origin_choice": 2, "cell": {"a": 3.736, "c": 7.438}, "sites": [["La", "2c", 0.25, 0.25, 0.3232], ["Ni", "2a", 0.75, 0.25, 0], ["B", "2c", 0.25, 0.25, 0.8589], ["N", "2c", 0.25, 0.25, 0.6645]], "relaxed_in": "r²SCAN", "starting_structure": "a calculated one from the Materials Project"}, "ground_state": {"method": "r²SCAN", "program": "our DFT code", "energy_above_hull_meV_per_atom": 4, "magnetic_order": "none"}, "notes_on_the_results": {"notes": ["Within 1.5 eV of the Fermi level the density of states, per eV and atom and averaged over about 0.1 eV, is highest (0.50) at +0.15 eV. It stays above half of that from −0.53 to +1.48 eV. Within 1.5 eV of the Fermi level it is lowest (0.17) at −0.80 eV."]}, "run_times": {"this_property": ["Our DFT code, r²SCAN single point with density of states (8 atoms, 500 k-points, 2,916-point k-mesh for the density of states): 9 s on 16 vCPUs (AMD EPYC)."]}}